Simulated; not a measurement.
{"formula": "C12H10CdCl2N6S2", "space_group": "P2/c", "property": "Bader charges", "method": {"name": "r²SCAN+rVV10, with Bader's analysis of the density", "program": "our DFT code", "known_error": "In our tests on over 100 crystals, our DFT code's and VASP's mean charges of an element differed by 0.01 e in the median, and by about 0.3 e at most, in perchlorates, where our DFT code's match a calculation with all the electrons."}, "notes": ["Sites are numbered by element in the order of the structure's list, and are given only where an element's atoms differ by 0.05 e or more.", "A Bader charge is not an oxidation state: in a salt it's usually smaller, and in an alloy it also counts how the atoms share the space.", "Our own script averages the atoms' charges, and gives any maximum of the density on a bond between two like atoms of a non-metal or metalloid to those atoms."], "caution": "The crystal's structure or ground state is in some doubt; see the notes after the results.", "structure": {"cell": {"a": 14.583, "b": 3.846, "c": 16.332, "beta": 116.4}, "sites": [["Cd", "2e", 0, 0.0154, 0.25], ["C", "4g", 0.1878, 0.0919, 0.597], ["C", "4g", 0.25, 0.1785, 0.3407], ["C", "4g", 0.277, 0.1765, 0.6725], ["C", "4g", 0.2807, 0.153, 0.0238], ["C", "4g", 0.3703, 0.0913, 0.6727], ["C", "4g", 0.3723, -0.0729, 0.597], ["N", "4g", 0.1675, 0.0537, 0.3056], ["N", "4g", 0.1924, 0.0694, 0.0258], ["N", "4g", 0.4597, 0.1379, 0.7549], ["H", "4g", 0.1125, 0.1457, 0.5919], ["H", "4g", 0.1255, 0.1483, 0.9709], ["H", "4g", 0.2754, 0.3, 0.7315], ["H", "4g", 0.2753, 0.2859, 0.9634], ["H", "4g", 0.4442, -0.1428, 0.5968], ["S", "4g", 0.3643, 0.337, 0.3901], ["Cl", "4g", 0.0125, 0.4755, 0.8729]], "relaxed_in": "r²SCAN+rVV10", "starting_structure": "a measured one from the Crystallography Open Database"}, "values": {"mean_charges_e": {"Cd": 1.31, "C": 0.31, "N": -1.08, "H": 0.24, "S": 0.23, "Cl": -0.71}, "charges_of_unlike_sites_e": {"C1": 0.47, "C2": 0.5, "C3": 0.03, "C4": 0.48, "C5": 0.37, "C6": 0.03, "N1": -1.43, "N2": -1.36, "N3": -0.45, "H1": 0.18, "H2": 0.51, "H3": 0.16, "H4": 0.18, "H5": 0.16}, "mean_basin_volumes_Å3": {"Cd": 15.5, "C": 10.2, "N": 15.7, "H": 4.8, "S": 31.8, "Cl": 32.2}}, "ground_state": {"method": "r²SCAN+rVV10", "program": "our DFT code", "energy_above_hull_meV_per_atom": 295, "magnetic_order": "none"}, "notes_on_the_results": {"notes": ["The remaining notes are on the crystal's structure and ground state.", "The crystal's relaxation moved far from the starting structure.", "In r²SCAN+rVV10, a gap as narrow as this crystal's is often half the real one, or less."]}, "run_times": {"this_property": ["Our DFT code, r²SCAN+rVV10 single point with Bader charges (66 atoms, 56 k-points): 47 s on 16 vCPUs (AMD EPYC)."]}}